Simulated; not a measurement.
{"formula": "Rb2SnH4", "space_group": "P2_1/m", "property": "relaxed structure and formation energy", "method": {"name": "r²SCAN", "program": "dft", "known_error": "On compounds other than oxides and halides in our tests, it missed measured formation enthalpies by 0.06 eV per atom and volumes by 1.6% on average. Its competing phases and elements may have used any of our builds. Put on one zero, their energies agreed within 0.13 meV per atom in nine of ten, but about one magnetic run in fifty ended in another state."}, "notes": ["The values with spin–orbit coupling rest on a further run, with no atom moved. All the others leave it out.", "The hull is built from a list of measured and predicted phases of these elements, in the same method. Most of those were relaxed by a learned potential and then loosely by DFT, which in a few left the potential's cell as it was.", "The formation energy leaves out zero-point energy, which matters with so much hydrogen.", "A label such as Rb1 counts that element's sites, in the structure's order.", "The formation energy is relative to bcc Rb, grey Sn and H₂ molecules.", "Our list of phases has no other structure of this formula, so none was compared.", "The gap in r²SCAN is typically 20 to 30% too narrow, by our tests."], "structure": {"cell": {"a": 5.026, "b": 5.993, "c": 10.777, "beta": 101.67}, "sites": [["Rb", "2e", 0.081, 0.25, 0.1653], ["Rb", "2e", 0.7677, 0.25, 0.5501], ["Sn", "2e", 0.4283, 0.25, 0.8753], ["H", "2e", 0.2132, 0.25, 0.424], ["H", "2e", 0.7833, 0.25, 0.8661], ["H", "4f", 0.3588, 0.0352, 0.7561]], "relaxed_in": "r²SCAN", "before_relaxation": {"source": "a calculated one from the Alexandria database", "space_group": "P2_1/m", "cell": {"a": 4.98, "b": 5.963, "c": 10.749, "beta": 102.04}, "sites": [["Rb", "2e", 0.0839, 0.25, 0.1672], ["Rb", "2e", 0.7692, 0.25, 0.549], ["Sn", "2e", 0.4305, 0.25, 0.8786], ["H", "2e", 0.2138, 0.25, 0.4249], ["H", "2e", 0.7923, 0.25, 0.8685], ["H", "4f", 0.3589, 0.0331, 0.7572]]}}, "values": {"formation_energy_eV_per_atom": -0.158, "energy_above_hull_meV_per_atom": 30, "cohesive_energy_eV_per_atom": 2.17, "band_gap_eV": 2.38, "gap_is_direct": true, "least_direct_gap_eV": 2.38, "density_g_per_cm3": 3.07, "volume_Å3_per_atom": 22.71, "magnetic_order": "none", "formation_energy_with_spin_orbit_eV_per_atom": -0.157, "band_gap_with_spin_orbit_eV": 2.36, "least_direct_gap_with_spin_orbit_eV": 2.36, "dimensions_of_bonding": 3, "is_polar": false, "nearest_neighbours_Å": {"Sn–H": 1.8, "Rb–H": 2.73}, "neighbours": {"Rb1": "8 H at 2.73 to 3.27 Å", "Rb2": "5 H (2 at 2.84, 2 at 3.01 and 1 at 3.39 Å) [RbH₅ trigonal bipyramid]", "Sn": "3 H (2 at 1.80 and 1 at 1.81 Å) [SnH₃ trigonal pyramid]", "H1": "5 Rb (1 at 2.73, 2 at 2.84 and 2 at 3.01 Å)", "H2": "1 Sn at 1.81 Å and 4 Rb (2 at 3.11, 1 at 3.27 and 1 at 3.39 Å)", "H3": "1 Sn at 1.80 Å and 2 Rb at 3.05 and 3.26 Å"}, "shortest_distances_of_other_pairs_Å": {"Rb–Sn": 3.88, "Sn–Sn": 3.99}, "lowest_mixture_of_other_formulas": [{"formula": "RbSnH", "space_group": "P2_1/m", "share_of_atoms": 0.429, "formation_energy_eV_per_atom": -0.267, "structure_is_from": "Alexandria"}, {"formula": "RbH", "space_group": "Fm-3m", "share_of_atoms": 0.286, "formation_energy_eV_per_atom": -0.257, "structure_is_from": "the Materials Project"}, {"formula": "H2", "share_of_atoms": 0.286}], "energy_above_that_mixture_meV_per_atom": 30}, "notes_on_the_results": {"notes": ["DFT reaches this structure both by itself and after a learned potential has taken the relaxation's first steps. No distortion of lower symmetry was looked for, except any that an order of spins or orbitals brings, so the crystal may be unstable against one.", "No moments survive from a start with parallel spins.", "The band gap is direct, at the zone-boundary point k = (0, 0, 0.5). Here k is in the reciprocal axes of the conventional cell."]}, "run_times": {"relaxation_and_ground_state": ["The learned potential PET-MAD, first guess at the structure, which DFT may not use (14 atoms): 11 s on 4 vCPUs (AMD EPYC).", "r²SCAN single point, 4 runs (14 atoms): from 9 s (24 k-points) to 24 s (120 k-points) on 4 vCPUs (Intel Xeon), summing to 80 s.", "r²SCAN relaxation (14 atoms, 30 k-points, 6 steps): 8 s on 16 vCPUs (Intel Xeon).", "r²SCAN relaxation (14 atoms, 24 k-points, 3 steps): 16 s on 4 vCPUs (Intel Xeon).", "r²SCAN single point with band energies (14 atoms, 30 k-points, bands at 92 k-points): 6 s on 16 vCPUs (AMD EPYC).", "r²SCAN single point with band energies (14 atoms, 30 k-points, bands at 24 k-points): 15 s on 4 vCPUs (Intel Xeon).", "r²SCAN+SOC single point with band energies (14 atoms, 24 k-points, bands at 11 k-points): 9 s on 16 vCPUs (Intel Xeon).", "Together these used 14 vCPU-minutes."]}}